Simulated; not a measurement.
{"formula": "Na3Li2AgCl6", "space_group": "C2/m", "property": "Bader charges", "method": {"name": "r²SCAN, with Bader's analysis of the density", "program": "our DFT code", "known_error": "In our tests on over 100 crystals, our DFT code's and VASP's mean charges of an element differed by 0.01 e in the median, and by about 0.3 e at most, in perchlorates, where our DFT code's match a calculation with all the electrons."}, "notes": ["A Bader charge is not an oxidation state: in a salt it's usually smaller, and in an alloy it also counts how the atoms share the space.", "Our own script averages the atoms' charges, and gives any maximum of the density on a bond between two like atoms of a non-metal or metalloid to those atoms.", "The remaining notes are on the crystal's structure and ground state.", "r²SCAN puts Cu's and Ag's filled d levels too high, so such a compound's gap is typically 1 to 2 eV too narrow, and can close."], "values": {"mean_charges_e": {"Na": 0.88, "Li": 0.92, "Ag": 0.61, "Cl": -0.85}, "mean_basin_volumes_Å3": {"Na": 8.9, "Li": 3.9, "Ag": 19.3, "Cl": 31.6}}, "structure": {"cell": {"a": 6.689, "b": 11.58, "c": 6.67, "beta": 109.63}, "sites": [["Na", "2a", 0, 0, 0], ["Na", "4g", 0, 0.3374, 0], ["Li", "4h", 0, 0.169, 0.5], ["Ag", "2d", 0, 0.5, 0.5], ["Cl", "4i", 0.2326, 0, 0.7374], ["Cl", "8j", 0.2521, 0.3267, 0.7359]], "relaxed_in": "r²SCAN", "starting_structure": "a calculated one from the Alexandria database"}, "ground_state": {"method": "r²SCAN", "program": "our DFT code", "energy_above_hull_meV_per_atom": 17, "magnetic_order": "none"}, "run_times": {"this_property": ["Our DFT code, r²SCAN single point with Bader charges (12 atoms, 180 k-points): 34 s on 4 vCPUs (Intel Xeon)."]}}